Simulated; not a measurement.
{"series": "an adatom's exchange into the top layer, as the face changes (dopant: Ge; its sublattice: cation sites; crystal: GaN; cover: none)", "what_changes": "the face", "about": "These values are gathered from the members' own records, and the series may have further members that aren't given here. A pair of members is compared in the methods that have both. The methods disagree on it if two put it in opposite orders, each by more than any stated margin, and it's otherwise too close to tell if one is within that margin. Signs are counted likewise. A percentage is null where the mean size is within the margin. Agreement between methods doesn't show that they're right.", "quantities": [{"quantity": "the barrier from the lowest earlier minimum on the surface to the saddle, in eV", "methods_and_checks": ["Plane-wave PAW DFT on slabs in the DFT code, with no zero-point terms. A learned potential proposed the structures, r²SCAN+rVV10 converged them, and any other method is a single point on those. This sort of step hasn't been checked against measurements. Where 17 of our saddles' energies from the gas were set against experiments, mostly for small molecules on silicon and metals, r²SCAN+rVV10 was off by 0.38 eV on average (70% of their mean size), and too low in 16. On the same structures the error was 0.30 eV (55%) in rev-vdW-DF2, 0.28 eV (51%) in RPBE. RPBE has no dispersion term, so can put a state that dispersion binds, as it does a large adsorbed molecule, far too high. The methods' agreement is therefore also counted without it."], "members": [{"member": "(10-10)", "r²SCAN+rVV10": 1.22, "HSE06-D3(BJ)": 1.39, "rev-vdW-DF2": 1.07, "RPBE": 1.12}, {"member": "(11-20)", "r²SCAN+rVV10": 1.27, "HSE06-D3(BJ)": 1.32, "rev-vdW-DF2": 1.11, "RPBE": 1.07, "ωB97M-V": 1.32}], "agreement": {"margin": 0.03, "all methods but RPBE": {"on_each_member's_sign": {"agree": 2, "disagree": 0}, "on_each_pair's_order": {"agree": 0, "disagree": 1}}, "all methods": {"on_each_member's_sign": {"agree": 2, "disagree": 0}, "on_each_pair's_order": {"agree": 0, "disagree": 1}}, "HSE06-D3(BJ) against r²SCAN+rVV10": {"on_each_member's_sign": {"agree": 2, "disagree": 0}, "on_each_pair's_order": {"agree": 0, "disagree": 1}, "mean_difference": 0.11, "mean_absolute_difference_as_percent_of_the_mean_size": 8.8, "mean_absolute_difference_in_changes_between_members_as_percent_of_their_mean_size": 240.0}, "rev-vdW-DF2 against r²SCAN+rVV10": {"on_each_member's_sign": {"agree": 2, "disagree": 0}, "on_each_pair's_order": {"agree": 1, "disagree": 0}, "mean_difference": -0.155, "mean_absolute_difference_as_percent_of_the_mean_size": 12.4, "mean_absolute_difference_in_changes_between_members_as_percent_of_their_mean_size": 20.0}, "RPBE against r²SCAN+rVV10": {"on_each_member's_sign": {"agree": 2, "disagree": 0}, "on_each_pair's_order": {"agree": 0, "disagree": 1}, "mean_difference": -0.15, "mean_absolute_difference_as_percent_of_the_mean_size": 12.0, "mean_absolute_difference_in_changes_between_members_as_percent_of_their_mean_size": 200.0}}}, {"quantity": "the largest rise on the whole way from the reactants to the products, any desorption included, in eV", "methods_and_checks": ["Plane-wave PAW DFT on slabs in the DFT code, with no zero-point terms. A learned potential proposed the structures, r²SCAN+rVV10 converged them, and any other method is a single point on those. This sort of step hasn't been checked against measurements. Where 17 of our saddles' energies from the gas were set against experiments, mostly for small molecules on silicon and metals, r²SCAN+rVV10 was off by 0.38 eV on average (70% of their mean size), and too low in 16. On the same structures the error was 0.30 eV (55%) in rev-vdW-DF2, 0.28 eV (51%) in RPBE. RPBE has no dispersion term, so can put a state that dispersion binds, as it does a large adsorbed molecule, far too high. The methods' agreement is therefore also counted without it."], "members": [{"member": "(10-10)", "r²SCAN+rVV10": 1.22, "HSE06-D3(BJ)": 1.39, "rev-vdW-DF2": 1.07, "RPBE": 1.12}, {"member": "(11-20)", "r²SCAN+rVV10": 1.27, "HSE06-D3(BJ)": 1.32, "rev-vdW-DF2": 1.11, "RPBE": 1.07, "ωB97M-V": 1.32}], "agreement": {"margin": 0.03, "all methods but RPBE": {"on_each_member's_sign": {"agree": 2, "disagree": 0}, "on_each_pair's_order": {"agree": 0, "disagree": 1}}, "all methods": {"on_each_member's_sign": {"agree": 2, "disagree": 0}, "on_each_pair's_order": {"agree": 0, "disagree": 1}}, "HSE06-D3(BJ) against r²SCAN+rVV10": {"on_each_member's_sign": {"agree": 2, "disagree": 0}, "on_each_pair's_order": {"agree": 0, "disagree": 1}, "mean_difference": 0.11, "mean_absolute_difference_as_percent_of_the_mean_size": 8.8, "mean_absolute_difference_in_changes_between_members_as_percent_of_their_mean_size": 240.0}, "rev-vdW-DF2 against r²SCAN+rVV10": {"on_each_member's_sign": {"agree": 2, "disagree": 0}, "on_each_pair's_order": {"agree": 1, "disagree": 0}, "mean_difference": -0.155, "mean_absolute_difference_as_percent_of_the_mean_size": 12.4, "mean_absolute_difference_in_changes_between_members_as_percent_of_their_mean_size": 20.0}, "RPBE against r²SCAN+rVV10": {"on_each_member's_sign": {"agree": 2, "disagree": 0}, "on_each_pair's_order": {"agree": 0, "disagree": 1}, "mean_difference": -0.15, "mean_absolute_difference_as_percent_of_the_mean_size": 12.0, "mean_absolute_difference_in_changes_between_members_as_percent_of_their_mean_size": 200.0}}}, {"quantity": "the reaction energy, in eV", "methods_and_checks": ["Plane-wave PAW DFT on slabs in the DFT code, with no zero-point terms. A learned potential proposed the structures, r²SCAN+rVV10 converged them, and any other method is a single point on those. This sort of step hasn't been checked against measurements. Where 17 of our saddles' energies from the gas were set against experiments, mostly for small molecules on silicon and metals, r²SCAN+rVV10 was off by 0.38 eV on average (70% of their mean size), and too low in 16. On the same structures the error was 0.30 eV (55%) in rev-vdW-DF2, 0.28 eV (51%) in RPBE. RPBE has no dispersion term, so can put a state that dispersion binds, as it does a large adsorbed molecule, far too high. The methods' agreement is therefore also counted without it."], "members": [{"member": "(10-10)", "r²SCAN+rVV10": -0.48, "HSE06-D3(BJ)": -0.52, "rev-vdW-DF2": -0.63, "RPBE": -0.62}, {"member": "(11-20)", "r²SCAN+rVV10": -0.51, "HSE06-D3(BJ)": -0.56, "rev-vdW-DF2": -0.53, "RPBE": -0.52, "ωB97M-V": -0.56}], "agreement": {"margin": 0.03, "all methods but RPBE": {"on_each_member's_sign": {"agree": 2, "disagree": 0}, "on_each_pair's_order": {"agree": 0, "disagree": 1}}, "all methods": {"on_each_member's_sign": {"agree": 2, "disagree": 0}, "on_each_pair's_order": {"agree": 0, "disagree": 1}}, "HSE06-D3(BJ) against r²SCAN+rVV10": {"on_each_member's_sign": {"agree": 2, "disagree": 0}, "on_each_pair's_order": {"agree": 0, "disagree": 0, "too_close_to_tell": 1}, "mean_difference": -0.045, "mean_absolute_difference_as_percent_of_the_mean_size": 9.1, "mean_absolute_difference_in_changes_between_members_as_percent_of_their_mean_size": 33.3}, "rev-vdW-DF2 against r²SCAN+rVV10": {"on_each_member's_sign": {"agree": 2, "disagree": 0}, "on_each_pair's_order": {"agree": 0, "disagree": 0, "too_close_to_tell": 1}, "mean_difference": -0.085, "mean_absolute_difference_as_percent_of_the_mean_size": 17.2, "mean_absolute_difference_in_changes_between_members_as_percent_of_their_mean_size": 433.3}, "RPBE against r²SCAN+rVV10": {"on_each_member's_sign": {"agree": 2, "disagree": 0}, "on_each_pair's_order": {"agree": 0, "disagree": 0, "too_close_to_tell": 1}, "mean_difference": -0.075, "mean_absolute_difference_as_percent_of_the_mean_size": 15.2, "mean_absolute_difference_in_changes_between_members_as_percent_of_their_mean_size": 433.3}}}]}